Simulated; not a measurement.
{"formula": "KSr2IrH8", "space_group": "P-3m1", "property": "relaxed structure and formation energy", "method": {"name": "r²SCAN", "program": "dft", "known_error": "On compounds other than oxides and halides in our tests, it missed measured formation enthalpies by 0.06 eV per atom and volumes by 1.6% on average. Its competing phases and elements may have used any of our builds. Put on one zero, their energies agreed within 0.13 meV per atom in nine of ten, but about one magnetic run in fifty ended in another state."}, "notes": ["A learned potential took the relaxation's first steps, and DFT finished it. No distortion of lower symmetry was looked for, except any that an order of spins or orbitals brings, so the crystal may be unstable against one.", "The values with spin–orbit coupling rest on a further run, with no atom moved. All the others leave it out.", "The hull is built from a list of measured and predicted phases of these elements, in the same method. Most of those were relaxed by a learned potential and then loosely by DFT, which in a few left the potential's cell as it was.", "In our tests the cohesive energies of 22 transition metals missed by 0.4 eV per atom on average, and a compound carries its elements' errors in proportion.", "The formation energy leaves out zero-point energy, which matters with so much hydrogen.", "A label such as H1 counts that element's sites, in the structure's order.", "The formation energy is relative to bcc K, fcc Sr (ferromagnetic in r²SCAN, unlike the real metal; the moments lower that metal by about 8 meV per Sr atom), fcc Ir and H₂ molecules.", "Our list of phases has no other structure of this formula, so none was compared.", "The gap in r²SCAN is typically 20 to 30% too narrow, by our tests."], "structure": {"cell": {"a": 5.097, "c": 7.1}, "sites": [["K", "1a", 0, 0, 0], ["Sr", "2d", "1/3", "2/3", 0.2959], ["Ir", "1b", 0, 0, 0.5], ["H", "2d", "1/3", "2/3", 0.9538], ["H", "6i", 0.1551, 0.8449, 0.6338]], "relaxed_in": "r²SCAN", "before_relaxation": {"source": "a calculated one from the Alexandria database", "space_group": "P-3m1", "cell": {"a": 5.079, "c": 7.066}, "sites": [["K", "1a", 0, 0, 0], ["Sr", "2d", "1/3", "2/3", 0.2939], ["Ir", "1b", 0, 0, 0.5], ["H", "2d", "1/3", "2/3", 0.9493], ["H", "6i", 0.1573, 0.8427, 0.6355]]}}, "values": {"formation_energy_eV_per_atom": -0.567, "energy_above_hull_meV_per_atom": 79, "cohesive_energy_eV_per_atom": 3.09, "band_gap_eV": 2.3, "gap_is_direct": false, "least_direct_gap_eV": 3.34, "density_g_per_cm3": 4.31, "volume_Å3_per_atom": 13.31, "magnetic_order": "none", "formation_energy_with_spin_orbit_eV_per_atom": -0.566, "band_gap_with_spin_orbit_eV": 2.32, "least_direct_gap_with_spin_orbit_eV": 3.34, "dimensions_of_bonding": 3, "is_polar": false, "nearest_neighbours_Å": {"Ir–H": 1.67, "Sr–H": 2.43, "K–H": 2.94}, "neighbours": {"K": "12 H (6 at 2.94 and 6 at 2.96 Å)", "Sr": "10 H (1 at 2.43, 6 at 2.60 and 3 at 2.87 Å)", "Ir": "6 H at 1.67 Å [IrH₆ octahedron]", "H1": "1 Sr at 2.43 Å and 3 K at 2.96 Å", "H2": "1 Ir at 1.67 Å, 3 Sr (2 at 2.60 and 1 at 2.87 Å) and 1 K at 2.94 Å"}, "shortest_distances_of_other_pairs_Å": {"Sr–Ir": 3.28, "K–Ir": 3.55, "K–Sr": 3.62}, "lowest_mixture_of_other_formulas": [{"formula": "KSrIrH6", "space_group": "F-43m", "share_of_atoms": 0.75, "formation_energy_eV_per_atom": -0.641, "structure_is_from": "our own calculations"}, {"formula": "SrH2", "space_group": "Pnma", "share_of_atoms": 0.25, "formation_energy_eV_per_atom": -0.661, "structure_is_from": "the Materials Project"}], "energy_above_that_mixture_meV_per_atom": 79}, "notes_on_the_results": {"notes": ["Through its 10 H, Sr shares faces with 3 Sr and 3 Ir, and corners with 6 Sr. Through its 6 H, Ir shares faces with 6 Sr. That count leaves out K.", "No moments survive from a start with parallel spins.", "The band gap is indirect, from Γ to a point near k = (0, 0.46, 0.44). The least direct gap lies at Γ. Here k is in the reciprocal axes of the conventional cell."]}, "run_times": {"relaxation_and_ground_state": ["The learned potential PET-MAD, first guess at the structure, which DFT may not use (12 atoms): 14 s on 4 vCPUs (Intel Xeon).", "r²SCAN single point, 3 runs (12 atoms): from 2 s (36 k-points) to 6 s (288 k-points) on 4 vCPUs, summing to 14 s.", "r²SCAN relaxation (12 atoms, 72 k-points, 5 steps): 8 s on 4 vCPUs (Intel Xeon).", "r²SCAN single point with band energies, 2 runs (12 atoms, 72 k-points): 6 s (bands at 26 k-points) and 7 s (bands at 60 k-points) on 4 vCPUs (Intel Xeon).", "r²SCAN+SOC single point with band energies (12 atoms, 36 k-points, bands at 11 k-points): 5 s on 4 vCPUs (AMD EPYC).", "Together these used 3.6 vCPU-minutes."]}}